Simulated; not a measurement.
{"formula": "CoRh2Pt", "space_group": "P4/mmm", "property": "electric field gradients and quadrupole couplings", "method": {"name": "r²SCAN", "program": "dft", "known_error": "These runs use the DFT code's usual PAW data, as the ground state did."}, "notes": ["The gradients are for atoms at rest. Vzz is the tensor's principal value of largest size. A coupling is the size of eQVzz/h, for the isotope's tabulated quadrupole moment Q (Stone, IAEA, INDC(NDS)-0833, 2021).", "Spin–orbit coupling is left out, which can move the gradients at and beside Pt. In our tests it moved some heavy elements' by next to nothing, and Bi's in Bi₂Se₃ by over half.", "We haven't compared a gradient at Pt with measurement, so the known error doesn't cover it.", "The gradients are those of the magnetic state, whose order, uneven filling of the orbitals or slight distortion can give a site a gradient or an asymmetry that the structure's symmetry forbids. Where it makes a site's atoms differ, the largest is given. An NQR line leaves out the hyperfine field of that order, which would split it.", "The remaining notes are on the crystal's structure and ground state.", "r²SCAN puts the magnetic metals Cr, Fe and Co too low in energy beside many of their compounds, so one that has been made can seem unstable, most of all where that element is among its competing phases.", "r²SCAN can give a metal moments that are too large, or that the real one lacks, and can choose the wrong order."], "caution": "Some of these results are doubtful; see the notes after them.", "values": {"sites": {"Co": {"Vzz_1e21_V_per_m2": 4.39, "asymmetry": 0.0, "isotope": "59Co", "quadrupole_coupling_size_MHz": 44.6, "highest_NQR_line_MHz": 9.55}, "Rh": {"Vzz_1e21_V_per_m2": 1.12, "asymmetry": 0.64}, "Pt": {"Vzz_1e21_V_per_m2": -2.25, "asymmetry": 0.0, "Vzz_axis": "along c"}}}, "structure": {"cell": {"a": 3.825, "c": 3.738}, "sites": [["Co", "1a", 0, 0, 0], ["Rh", "2e", 0, 0.5, 0.5], ["Pt", "1c", 0.5, 0.5, 0]], "relaxed_in": "r²SCAN", "starting_structure": "a calculated one from the Alexandria database"}, "ground_state": {"method": "r²SCAN", "program": "dft", "energy_above_hull_meV_per_atom": 5, "magnetic_order": "ferromagnetic"}, "notes_on_the_results": {"notes": ["By Löwdin's projections in the DFT code, Pt's d orbitals hold 8.91 electrons, and dxy + dx²−y² − (dxz + dyz)/2 − dz² is +0.05, with z along the axis of Vzz. These counts move charge from anions to cations, so they compare only between sites with like neighbours, and to about 0.03 electron. A positive imbalance makes Vzz more positive, but uneven p orbitals, which aren't counted, often outweigh it.", "The gradient at Pt is what is left of large parts that cancel.", "At Co and Rh, a coarser mesh of k-points may change the gradient by up to a quarter, or by 0.04 × 10²¹ V/m² where it is small."]}, "run_times": {"this_property": ["r²SCAN single point with electric field gradients (4 atoms, 18,000 k-points, spin-polarised): 56 s on 16 vCPUs (Intel Xeon).", "r²SCAN single point with electric field gradients on a coarser k-mesh as a check (4 atoms, 6,750 k-points, spin-polarised): 1.8 min on 4 vCPUs (Intel Xeon).", "r²SCAN single point (4 atoms, 3,744 k-points, spin-polarised): 85 s on 4 vCPUs (AMD EPYC).", "Together these used 28 vCPU-minutes."]}}